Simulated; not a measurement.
{"material": "amorphous C₆₂H₂₁Si₁₇ at 2.788 g/cm³", "family": "covalent amorphous films", "design": {"base": "C", "second": "H", "second_percent": 21, "third": "Si", "third_percent": 17, "fourth": null, "fourth_percent": 0, "packing": 105}, "nominal_atomic_percent": {"C": 62.0, "H": 21.0, "Si": 17.0}, "method": "One cell of this glass, which learned potentials quenched from the melt and DFT then relaxed. One cell's values scatter about the glass's. Springs hindered gas molecules from forming while it was hot, and where there is Si they also hinder any O from bonding to C or H. The density is an input. So fast a quench leaves far more dangling bonds than a real film has, and the composition may really crystallise or unmix. VASP then calculated the cells in r²SCAN+rVV10 at one k-point, without spin. A cell counts as relaxed if no force is over 0.15 eV/Å. A learned potential proposes how the ions follow a strain or a field, and directions in which it slides are pinned. That can leave one cell's modulus a fifth too high. The moduli are Voigt's averages, an upper bound. Neighbours are counted within 0.4 Å of the sum of their covalent radii but not across four-membered rings, and their means are over the atoms other than hydrogen. The mean bond length averages each kind of bond's median, and leaves out bonds to hydrogen. The formation energy is from the elements' crystals and molecules, whose runs had their own cutoff and k-meshes, with no correction. The electrons' responses are plain r²SCAN's. The spectrum is of independent electrons on a finer mesh, with the empty bands raised by HSE06's shift. The index is at 633 nm, from ε∞ in a finite field, with that spectrum's dispersion. A defect's absorption can pull a cell's index below √ε∞.", "check_against_measurements": {"summary": "Against measurements on deposited films, at their measured densities, this method's mean error, and its root-mean-square error in a change, were: Young's modulus 15% high and 31% (9 cases, and 4 with no value); index 31% high and 76% (10 cases, and 7 with no value); dielectric constant κ 4% low and 23% (13 cases, and 1 with no value). Over amorphous materials of all sorts, they were 1% high and 2% for 50 bond lengths, and 1% high and 13% for 53 coordination numbers. The index did no better than predicting no change. No formation energy or thermal conductivity was compared.", "properties": {"Young's modulus": {"bar": "missed, with an error in a change of 31%, against a bar of 22% and 143% for predicting no change", "least_change_taken_as_resolved": "37%"}, "dielectric constant κ": {"bar": "missed, with an error in a change of 23%, against a bar of 15% and 40% for predicting no change", "least_change_taken_as_resolved": "27%"}, "mean bond length": {"bar": "missed, with an error in a change of 2.7% among films, against a bar of 2% and 22% for predicting no change", "least_change_taken_as_resolved": "4%"}, "mean coordination number": {"bar": "missed, with an error in a change of 13% (15% among films), against a bar of 10% and 69% for predicting no change", "least_change_taken_as_resolved": "17%"}}, "failed": {"refractive index": "an error in a change of 76%, against a bar of 3.5% and 18% for predicting no change"}}, "atoms_in_the_cell": {"C": 70, "H": 24, "Si": 19}, "density_g_per_cm3": 2.788, "youngs_modulus_gpa": 338.568, "mean_coordination": 3.82, "mean_bond_length_angstrom": 1.708, "formation_energy_ev_per_atom": 0.41, "pressure_gpa": 13.901, "bulk_modulus_gpa": 216.717, "shear_modulus_gpa": 136.561, "failures": [], "structure_from_the_learned_potential": {"cubic_cell_side_angstrom": 9.409, "positions_angstrom": {"C": [[2.813, 4.868, 0.921], [5.086, 5.996, 0.207], [3.341, 5.738, 8.051], [1.833, 8.174, 0.56], [6.895, 1.606, 6.252], [1.47, 4.077, 7.465], [7.347, 3.902, 2.048], [7.557, 0.249, 6.291], [5.19, 0.626, 4.669], [1.923, 3.178, 8.582], [5.638, 8.315, 8.88], [2.917, 2.589, 5.674], [3.986, 6.933, 7.781], [1.559, 3.275, 6.128], [3.896, 5.068, 9.189], [2.707, 9.323, 0.356], [7.541, 5.171, 1.382], [5.356, 0.062, 7.936], [3.053, 2.311, 0.719], [7.69, 7.223, 6.232], [1.261, 7.51, 3.125], [6.703, 3.577, 3.218], [9.002, 4.258, 4.888], [5.046, 7.476, 4.361], [7.654, 9.362, 0.242], [1.869, 5.096, 4.22], [4.087, 3.483, 6.176], [7.907, 1.504, 3.462], [0.645, 6.991, 5.509], [0.498, 2.729, 2.599], [1.028, 3.962, 4.839], [8.663, 9.179, 1.193], [8.68, 7.082, 5.168], [2.099, 3.574, 0.681], [8.41, 8.033, 1.912], [6.228, 3.581, 8.402], [4.904, 7.194, 8.807], [6.698, 8.379, 0.389], [7.978, 2.811, 1.32], [0.756, 3.591, 1.435], [5.798, 8.643, 4.989], [1.415, 8.993, 3.684], [3.188, 2.304, 8.577], [1.746, 5.955, 1.028], [2.273, 1.122, 1.15], [7.067, 7.626, 1.6], [5.896, 6.166, 4.536], [9.018, 0.345, 6.636], [6.736, 6.235, 2.071], [8.259, 6.863, 3.867], [6.001, 1.9, 5.054], [1.165, 2.727, 3.929], [6.93, 8.484, 5.737], [9.087, 3.258, 0.413], [3.685, 7.843, 6.809], [4.107, 9.23, 7.08], [7.016, 6.368, 3.57], [5.346, 3.241, 5.424], [6.653, 0.674, 7.434], [9.226, 7.116, 2.763], [2.222, 9.083, 4.999], [2.106, 5.442, 7.445], [2.08, 7.254, 1.753], [1.679, 6.614, 4.418], [8.954, 1.109, 7.95], [8.698, 2.125, 2.45], [7.578, 0.955, 8.585], [6.888, 2.289, 3.857], [5.228, 6.136, 1.706], [2.619, 2.393, 4.039]], "H": [[3.744, 9.065, 0.585], [8.645, 4.585, 3.923], [8.721, 5.016, 5.594], [0.065, 0.433, 1.371], [0.802, 8.515, 0.572], [3.814, 4.525, 5.956], [0.634, 6.289, 6.334], [1.184, 2.4, 8.6], [9.163, 2.143, 7.696], [5.032, 0.862, 8.633], [1.858, 4.921, 3.145], [0.622, 1.95, 4.476], [0.3, 0.751, 8.641], [8.469, 3.334, 5.096], [2.11, 5.876, 6.463], [1.235, 1.304, 0.912], [0.84, 2.475, 6.275], [3.145, 7.277, 1.974], [3.224, 3.111, 3.484], [0.418, 0.002, 3.8], [2.903, 4.881, 4.476], [9.39, 1.061, 5.894], [8.104, 0.544, 3.913], [9.404, 2.302, 0.044]], "Si": [[3.233, 7.539, 5.051], [7.084, 3.481, 6.78], [3.537, 0.82, 5.584], [0.09, 5.433, 1.677], [5.292, 7.863, 2.512], [4.212, 4.655, 2.205], [2.562, 0.796, 2.942], [4.779, 0.606, 2.842], [6.489, 5.792, 6.303], [1.301, 6.815, 8.704], [4.754, 2.464, 1.525], [2.686, 0.535, 8.028], [6.648, 2.251, 0.186], [4.433, 3.526, 8.07], [1.164, 8.667, 6.54], [9.005, 4.263, 8.039], [8.377, 6.705, 8.055], [5.388, 4.444, 4.097], [6.741, 5.282, 9.009]]}}, "structure_relaxed_by_dft": {"cubic_cell_side_angstrom": 9.409, "positions_angstrom": {"C": [[2.785, 4.886, 0.915], [5.077, 5.976, 0.211], [3.369, 5.704, 8.026], [1.864, 8.174, 0.581], [6.9, 1.564, 6.258], [1.462, 4.092, 7.446], [7.346, 3.894, 2.06], [7.567, 0.222, 6.332], [5.185, 0.637, 4.671], [1.904, 3.192, 8.571], [5.641, 8.293, 8.876], [2.954, 2.622, 5.645], [4.034, 6.895, 7.74], [1.584, 3.283, 6.117], [3.888, 5.078, 9.206], [2.724, 9.345, 0.379], [7.536, 5.168, 1.408], [5.357, 0.043, 7.955], [3.035, 2.329, 0.715], [7.721, 7.208, 6.254], [1.258, 7.505, 3.133], [6.705, 3.58, 3.23], [8.997, 4.24, 4.877], [5.057, 7.488, 4.36], [7.657, 9.346, 0.24], [1.853, 5.088, 4.167], [4.109, 3.539, 6.153], [7.919, 1.506, 3.469], [0.646, 6.948, 5.472], [0.489, 2.735, 2.582], [1.035, 3.957, 4.828], [8.665, 9.179, 1.204], [8.704, 7.062, 5.179], [2.081, 3.585, 0.661], [8.407, 8.041, 1.93], [6.196, 3.568, 8.398], [4.921, 7.171, 8.795], [6.725, 8.345, 0.365], [7.967, 2.812, 1.314], [0.739, 3.623, 1.421], [5.798, 8.644, 5.003], [1.401, 8.982, 3.698], [3.18, 2.304, 8.574], [1.733, 5.963, 1.032], [2.246, 1.146, 1.152], [7.072, 7.617, 1.598], [5.861, 6.182, 4.558], [9.029, 0.333, 6.662], [6.729, 6.23, 2.085], [8.251, 6.866, 3.874], [6.016, 1.885, 5.059], [1.168, 2.727, 3.917], [6.932, 8.474, 5.75], [9.067, 3.276, 0.402], [3.668, 7.828, 6.81], [4.119, 9.221, 7.08], [7.016, 6.363, 3.591], [5.414, 3.266, 5.454], [6.659, 0.639, 7.46], [9.219, 7.112, 2.766], [2.213, 9.076, 5.014], [2.119, 5.446, 7.447], [2.083, 7.25, 1.781], [1.678, 6.602, 4.399], [8.949, 1.129, 7.962], [8.705, 2.111, 2.426], [7.564, 0.966, 8.606], [6.886, 2.273, 3.862], [5.22, 6.13, 1.713], [2.633, 2.397, 4.023]], "H": [[3.769, 9.12, 0.628], [8.655, 4.578, 3.908], [8.714, 4.977, 5.609], [0.079, 0.427, 1.369], [0.832, 8.524, 0.618], [3.831, 4.582, 5.917], [0.671, 6.324, 6.352], [1.174, 2.415, 8.572], [9.129, 2.162, 7.679], [5.052, 0.849, 8.666], [1.731, 4.921, 3.094], [0.621, 1.944, 4.457], [0.306, 0.798, 8.661], [8.484, 3.298, 5.067], [2.134, 5.875, 6.461], [1.211, 1.323, 0.89], [0.894, 2.456, 6.279], [3.148, 7.249, 2.032], [3.231, 3.094, 3.433], [0.4, 9.394, 3.829], [2.901, 4.85, 4.324], [9.404, 1.025, 5.89], [8.17, 0.585, 3.977], [9.381, 2.332, 0.009]], "Si": [[3.229, 7.543, 5.041], [7.052, 3.394, 6.795], [3.542, 0.824, 5.593], [0.073, 5.447, 1.658], [5.305, 7.882, 2.487], [4.198, 4.632, 2.195], [2.538, 0.794, 2.938], [4.759, 0.605, 2.846], [6.454, 5.869, 6.326], [1.286, 6.885, 8.695], [4.743, 2.448, 1.502], [2.696, 0.54, 8.041], [6.625, 2.262, 0.182], [4.405, 3.542, 8.063], [1.197, 8.664, 6.631], [8.979, 4.297, 7.985], [8.347, 6.675, 8.075], [5.385, 4.458, 4.091], [6.728, 5.248, 9.037]]}}, "run_times": ["melt and quenches on learned NEPs in LAMMPS, and an anneal on PET-MAD-S 1.6, 6 runs (113 to 116 atoms): 5,766 to 6,343 s each on 4 vCPUs (AMD EPYC).", "r²SCAN+rVV10 relaxation in VASP, 5 runs (113 to 116 atoms): 268 to 409 s each on 16 vCPUs (AMD EPYC, Intel Xeon).", "r²SCAN response to a field in VASP, with no result, 2 runs: 2,161 to 3,716 s each on 16 vCPUs (AMD EPYC, Intel Xeon).", "r²SCAN+rVV10 elastic constants in VASP, 5 runs (113 to 116 atoms): 430 to 692 s each on 16 vCPUs (AMD EPYC, Intel Xeon).", "HSE06 levels in VASP, 3 runs (113 to 116 atoms): 42 to 98 s each on 16 vCPUs (AMD EPYC, Intel Xeon).", "r²SCAN optical spectrum in VASP, 3 runs (113 to 116 atoms): 283 to 365 s each on 16 vCPUs (AMD EPYC).", "r²SCAN response to a field in VASP (116 atoms): 727 s on 16 vCPUs (Intel Xeon).", "r²SCAN+rVV10 force constants in VASP (116 atoms): 346 s on 16 vCPUs (Intel Xeon)."]}